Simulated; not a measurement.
{"formula": "CoRh2Ir2", "space_group": "Immm", "property": "magnetic moments under pressure", "method": {"name": "r²SCAN, from cells of slightly less and more volume with the shape and atoms relaxed, at 0 K", "program": "dft", "known_error": "In our tests of r²SCAN on three strongly magnetic metals, the net moment's fall with pressure was within 12% of the measured one in two of them, but three times too small in YFe₂, and in 29 crystals whose d ln m/d ln V was 1 or more, another meta-GGA found no magnetic order in half, and typically differed by a factor of two in the rest."}, "notes": ["The values leave out spin–orbit coupling.", "The remaining notes are on the crystal's structure and ground state.", "r²SCAN puts the magnetic metals Cr, Fe and Co too low in energy beside many of their compounds, so one that has been made can seem unstable, most of all where that element is among its competing phases.", "r²SCAN can give a metal moments that are too large, or that the real one lacks, and can choose the wrong order."], "values": {"log_moment_slope_with_log_volume": 1.61, "hydrostatic_bulk_modulus_GPa": 293}, "structure": {"cell": {"a": 2.68, "b": 3.749, "c": 13.348}, "sites": [["Co", "2a", 0, 0, 0], ["Rh", "4i", 0, 0, 0.1976], ["Ir", "4i", 0, 0, 0.4036]], "relaxed_in": "r²SCAN", "starting_structure": "a calculated one from the Alexandria database"}, "ground_state": {"method": "r²SCAN", "program": "dft", "energy_above_hull_meV_per_atom": 43, "magnetic_order": "antiferromagnetic"}, "notes_on_the_results": {"notes": ["With 2% less and more volume (steps of 0.02 in ln V), and the shape and atoms relaxed, in the same magnetic order, the pressure changes by +6.16 and −5.56 GPa, which is a bulk modulus of 293 GPa. Each 1% of volume changes a by 0.32%, b by 0.36% and c by 0.32%.", "The integral of the spin density's size, which is 0.53 μB per atom, changes by −3.32% when squeezed and by +3.11% when stretched, so d ln m/d ln V is 1.61."]}, "run_times": {"this_property": ["r²SCAN relaxation in a fixed cell, 8 runs (10 atoms, 660 k-points, spin-polarised): from 28 s (2 steps) to 61 s (4 steps) on 16 vCPUs (Intel Xeon), summing to 5.8 min."]}}